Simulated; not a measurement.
{"formula": "Na2SO3", "space_group": "P-3", "property": "an error bar on a formation energy", "method": {"name": "BEEF-vdW's ensemble, starting from the crystal as relaxed in r²SCAN", "program": "VASP 6.6.1", "settings": {"compare": "elements"}, "run_in": "BEEF-vdW", "as_run": ["Energies in BEEF-vdW, by VASP. Each spread is one standard deviation over its ensemble of functionals, with the structures and densities held.", "The crystal was relaxed again in BEEF-vdW, and its volume grew by 6.5%."], "by_quantity": ["formation energy: BEEF-vdW, with its ensemble's spread"], "in_general": "The crystal, its elements and competing phases are relaxed in BEEF-vdW, which has an ensemble of variants (Wellendorff et al., 2012). All variants are GGAs with the same dispersion, so their spread misses shared errors. Of our 124 nonmagnetic compounds, 65% had a measured enthalpy within one spread. BEEF-vdW's formation enthalpies averaged 0.18 eV per atom too shallow for insulators, 0.12 for carbides, nitrides and borides, and about right for intermetallics. VASP gives the energies, their parts, forces and stresses, and ASE makes the ensemble's members from the parts. Our own scripts step the structures to their minima, take differences between phases, and work out the members' spread and shares."}, "notes": ["Energies in BEEF-vdW, by VASP. Each spread is one standard deviation over its ensemble of functionals, with the structures and densities held.", "It wasn't set against any competing phase."], "values": {"formation_energy_in_BEEF-vdW_in_eV_per_atom": -1.69, "spread_of_the_formation_energy_over_BEEF-vdW's_ensemble_in_eV_per_atom": 0.156}, "structure": {"cell": {"a": 5.45, "c": 6.051}, "sites": [["Na", "1a", 0, 0, 0], ["Na", "1b", 0, 0, 0.5], ["Na", "2d", "1/3", "2/3", 0.1598], ["S", "2d", "1/3", "2/3", 0.664], ["O", "6g", 0.1213, 0.3809, 0.7669]], "relaxed_in": "r²SCAN", "starting_structure": "a calculated one from the Materials Project"}, "notes_on_the_results": {"notes": ["The crystal was relaxed again in BEEF-vdW, and its volume grew by 6.5%.", "Formation energy: −1.690 eV per atom, with a spread of 0.156, from bcc Na (space group Im-3m), orthorhombic S₈ (space group Fddd) and O₂ molecules."], "on_the_method": {"uncertainty_of_the_calculation": {"formation energy": "0.16 eV per atom"}}}, "run_times": {"this_calculation": ["VASP, BEEF-vdW single point, 2 runs (12 atoms): 23 s (36 k-points, light settings) and 56 s (135 k-points) on 16 vCPUs.", "The learned potential PET-OMat, finite-difference Hessian to precondition DFT's relaxation (12 atoms): 12 s on 4 vCPUs (AMD EPYC).", "VASP, BEEF-vdW relaxation (12 atoms, 36 k-points, 4 steps): 89 s on 16 vCPUs (AMD EPYC).", "VASP, BEEF-vdW single point with its error ensemble, 3 runs: from 9 s (1 atom, 15×15×15 k-mesh) to 4.4 min (2 atoms, 1 k-point, spin-polarised) on 16 vCPUs, summing to 5.3 min.", "VASP, BEEF-vdW single point with its error ensemble (32 atoms, 32 k-points): 2.8 min on 32 vCPUs (AMD EPYC).", "Together these used 3.7 vCPU-hours."]}}